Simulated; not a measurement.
{"fragment": "AlH(CH3)", "formula": "AlCH4", "covered_by": "Al*, 16 in the cell, or 14.9 a nm²", "face": "RuAl(100)", "about": "Part of a network of reactions for the thermal atomic layer deposition of RuAl on itself. The slab was cut from the crystal at rev-vdW-DF2's lattice (a = 2.993 Å), and is 8.8 Å thick, with its lowest 57% of atoms held and Al outermost. In rev-vdW-DF2 it had the lowest surface energy of 8 endings of 5 low-index faces that aren't polar, each in its smallest cell, at chemical potentials midway between those of the film's equilibria with its two neighbouring solids. In rev-vdW-DF2's tests of this slab with Cl, CO and an adatom, a finer k-mesh than the energies' moved an energy of adsorption by up to 0.02 eV (0.9%), a wider cell (where the site was the same) by 0.02 eV (0.9%), and more held layers by 0.02 eV (1.2%), where the percentages are of those energies' mean size.", "method": "Plane-wave PAW DFT in our DFT code. rev-vdW-DF2 made the structures and vibrations, from starts that learned potentials proposed, and r²SCAN+rVV10, optB88-vdW and RPBE are single points on those structures. optB88-vdW is close kin to rev-vdW-DF2, so their agreement shows little. RPBE has no dispersion, so it binds large fragments too weakly, to the slab and to each other. A star marks what is adsorbed. Energies are electronic, with no zero-point energy unless they say so. PET-MAD ran with D3 dispersion. The slab is Al48Ru36, with its lowest 48 atoms held, in a cell of 1.07 nm² by 30 Å, with a dipole correction. Its k-mesh is 2×2 shifted for structures and 3×3 for energies, which are extrapolated from a Gaussian smearing of 0.2 eV. Each energy had a search for lower electronic states. rev-vdW-DF2's also tested for a magnet, and the other methods have spin only where it found one. In a bond or a structure the slab's atoms are marked (s) and the layer's (l), and z is from the slab's highest atom under the layer alone. Atoms count as bonded within 1.22 times the sum of their covalent radii plus 0.1 Å, and hollows of different stacking aren't told apart. Wavenumbers are with the slab held still, so by the reduced mass the stretch of a bond to one of its atoms is too low, by up to about half where that atom is much the lighter. The layer is held still too, so the stretch of a heavy atom's bond to one of its light atoms can be several times too low. The layer serves as the surface. Its atoms stay near their places in the lowest arrangement found in which all touch the slab, and none of the slab's moves by over about 1.8 Å. Each energy is taken against that layer alone. Whatever the equation names is added to the whole layer. Whether such a layer would form, or last at a process's temperature, isn't tested here.", "the_layer_alone_in_rev-vdW-DF2": {"copies_by_their_bonds": {"Al to 4 Al and 1 Ru": 8, "Al to 4 Al": 4, "no bond to the slab": 4}, "contacts_of_bonding_length_between_copies": {"Al–Al": 40}}, "known_errors": ["Against 9 binding energies of H, O and small molecules on Ru, Rh and Ir, derived from measurements, the mean absolute error was 0.33 eV (29% of the mean size) in rev-vdW-DF2, 0.49 (43%) in r²SCAN+rVV10, 0.33 (29%) in optB88-vdW and 0.29 (25%) in RPBE. In rev-vdW-DF2, all of them were too strong. RPBE's error is mostly that of NH₃ and two alkanes, which it binds too weakly or not at all. In rev-vdW-DF2, 7 differences between them of over 0.2 eV (0.61 on average) were 25% off, and 100% had the right sign. So rev-vdW-DF2 missed our pass mark (0.2 eV and 25%, with differences under 50% off and 85% right in sign). Trends between faces are barely tested. No measured case had a halogen, a precursor or a large ligand, or was on Mo or a compound.", "In all 26 whole reactions that were checked against tabulated enthalpies (of metal halides, carbonyls and RuO₄), all four methods put the way from the gaseous precursor to the film too far uphill, by a mean 1.6 to 1.9 eV a molecule (47% to 57% of the mean size). Their spread doesn't show this error, and how it's shared among the steps is unknown.", "That check is of clean faces. Among spectators only two values were checked, water's binding among O on Ru and CO's barrier to burning among O on Rh (with 0.44 of a layer, against the measured 0.5), and the mean absolute error was 0.18 eV (20% of the mean size) in rev-vdW-DF2, 0.33 (37%) in r²SCAN+rVV10, 0.18 (21%) in optB88-vdW and 0.27 (30%) in RPBE. These are too few for a pass.", "A lower arrangement may exist. A fragment that is no step's reactant has seldom had such a start.", "Of 161 random states and tops on covered faces, a search twice as long from another seed found one lower by over 0.1 eV for 29 (18%), by 1.12 eV at most, and only a higher one for 25. It found one for 1 of the 2 that had none.", "In 14 random cases with no spin in the narrower cells, VASP's r²SCAN+rVV10 gave the saddles' heights over their two ends within 0.008 eV of this program's on average (1.0% of their mean size), and 0.04 eV at worst."], "search": "The learned potential PET-MAD relaxed 40 starts, and then 16 changes to the lowest. Another learned potential relaxed the lowest again, with more starts. DFT relaxed 5 of the proposed structures.", "reaction": "Al(solid) + CH4(g) → AlH(CH3)*", "its_energy_eV": {"covered": {"rev-vdW-DF2": 0.21, "r²SCAN+rVV10": 0.05, "optB88-vdW": 0.07, "RPBE": 0.62, "range": "0.57 eV, 240% of their mean size (0.16 eV without RPBE)", "signs": "agree"}, "clean": {"rev-vdW-DF2": 0.2, "r²SCAN+rVV10": 0.22, "optB88-vdW": 0.05, "RPBE": 0.54}}, "rise_from_the_clean_face_eV": {"rev-vdW-DF2": 0.01, "r²SCAN+rVV10": -0.17, "optB88-vdW": 0.01, "RPBE": 0.08, "range": "0.25 eV, of values near zero (0.18 eV without RPBE)", "signs": "differ, but only by RPBE's"}, "in_rev-vdW-DF2": {"bonded": "Al to 3 Al; H to 1 Al", "bonded_on_the_clean_face": "Al to 4 Al and 1 Ru; H to 1 Al", "bonds_to_the_slab_Å": {"Al1–Al(l)": [2.54, 2.68, 2.75], "H6–Al(l)": [1.72]}, "own_bonds_Å": {"Al1–C2": 1.97, "C2–H3": 1.1, "C2–H4": 1.1, "C2–H5": 1.1, "Al1–H6": 1.78}, "bader_charge_e": "not given, as its basins were doubtful", "work_function_eV": {"the_layer_alone": 4.3, "with_it": 4.1}, "wavenumbers_cm-1": "70 78 105 128 188 224 491 623 634 652 1141 1164 1325 1394 1396 2935 3012 3017", "structure_Å": "Al1 0.00 0.00 4.37; C2 1.08 -0.99 5.68; H3 0.79 -0.74 6.72; H4 0.95 -2.08 5.54; H5 2.14 -0.76 5.55; H6 -1.70 -0.48 4.59; Al(l) 0.16 -0.24 1.71; Al(l) -2.24 -0.82 2.99; Al(l) -0.26 2.26 3.24"}, "doubts": ["Some of these results are doubtful; see the notes after them."], "notes_on_the_results": {"doubts": ["The layer itself may not last. In rev-vdW-DF2 a structure of it in which a copy rose out of contact with the slab lay 0.46 eV lower, and was set aside."]}, "run_times": ["a search for a fragment's layers with the learned potential PET-MAD (108 atoms): 731 s on 16 vCPUs (AMD EPYC).", "anneals by molecular dynamics, and relaxations with a learned potential, and not DFT (100 atoms): 118 s on one shared H100.", "relaxations with a learned potential, and not DFT, 2 runs (100 to 106 atoms): 1 to 13 s each on one shared H100.", "rev-vdW-DF2 relaxation of a slab in our DFT code, 10 runs (100 to 106 atoms): 37 to 756 s each on 16 vCPUs (AMD EPYC, Intel Xeon).", "rev-vdW-DF2 single point on a slab in our DFT code, with a search for lower electronic states, 4 runs (100 to 106 atoms): 21 to 1,519 s each on 16 vCPUs (AMD EPYC, Intel Xeon).", "a search for a fragment's poses with the learned potential PET-MAD (106 atoms): 285 s on 16 vCPUs (Intel Xeon).", "r²SCAN+rVV10 single point on a slab in our DFT code, with a search for lower electronic states, 2 runs (100 to 106 atoms): 171 to 263 s each on 16 vCPUs (AMD EPYC, Intel Xeon).", "optB88-vdW single point on a slab in our DFT code, with a search for lower electronic states, 2 runs (100 to 106 atoms): 52 to 91 s each on 16 vCPUs (AMD EPYC, Intel Xeon).", "RPBE single point on a slab in our DFT code, with a search for lower electronic states, 2 runs (100 to 106 atoms): 44 to 59 s each on 16 vCPUs (AMD EPYC, Intel Xeon).", "rev-vdW-DF2 force constants of an adsorbate by finite differences in our DFT code (106 atoms): 1,517 s on 16 vCPUs (Intel Xeon)."]}